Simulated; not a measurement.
{"formula": "In6Se7", "space_group": "P2_1/m", "property": "surface energy and work function", "of": {"face": "(0 0 1)", "terminations": ["Se, with In at 0.94 Å and Se at 1.14 Å beneath it as cut", "InSe, with In at 1.49 Å beneath it as cut"]}, "method": {"name": "r²SCAN+rVV10 on a slab", "program": "dft", "known_error": "In our r²SCAN tests, work functions were 0.2 eV too low on average and up to 0.7 (37 faces of 16 crystals), and five elements' mean surface energies within 21% of measurement; compounds' are untested."}, "notes": ["The surface stress is rough: in our test on one face of a metal, it went from 0.8 to 1.9 N/m with the mesh and the thickness.", "The cut breaks 7.8 In–Se (2.73 to 3.13 Å) bonds per nm², besides 7.8 In–Se (3.57 to 3.76 Å) contacts, for the two new faces together.", "The slab's two sides differ, so its energy and stress are their means, and any pair of numbers is in the order of the terminations.", "The slab is bare and stoichiometric. A learned potential (PET-OMat) chose its cut and starting positions, from which r²SCAN+rVV10 relaxed it, with its middle held. A reconstruction may have been missed, and no other thickness was tried."], "caution": "Some of these results are doubtful; see the notes after them.", "values": {"mean_surface_energy_J_per_m2": 0.34, "work_function_eV": null, "mean_tensile_surface_stress_averaged_over_directions_N_per_m": 0.5, "outer_atoms_move_out_from_slab_middle_A": [{"Se": -0.06}, {"Se": 0.0, "In": -0.12}]}, "structure": {"cell": {"a": 9.465, "b": 4.065, "c": 17.705, "beta": 100.79}, "sites": [["In", "2e", 0.0172, 0.25, 0.1048], ["In", "2e", 0.0679, 0.25, 0.6253], ["In", "2e", 0.328, 0.25, 0.967], ["In", "2e", 0.4709, 0.25, 0.7725], ["In", "2e", 0.6471, 0.25, 0.4529], ["In", "2e", 0.8187, 0.25, 0.6873], ["Se", "2e", 0.1218, 0.25, 0.8412], ["Se", "2e", 0.1637, 0.25, 0.4938], ["Se", "2e", 0.2429, 0.25, 0.2262], ["Se", "2e", 0.5307, 0.25, 0.0933], ["Se", "2e", 0.5559, 0.25, 0.5926], ["Se", "2e", 0.7539, 0.25, 0.3192], ["Se", "2e", 0.8303, 0.25, 0.9674]], "relaxed_in": "r²SCAN+rVV10", "starting_structure": "a calculated one from the Materials Project", "slab": {"atoms": 26, "thickness_A": 17.4, "surface_cell": {"a": 4.06, "b": 9.47, "gamma": 90.0}}}, "ground_state": {"method": "r²SCAN+rVV10", "program": "dft", "energy_above_hull_meV_per_atom": 16, "magnetic_order": "none"}, "notes_on_the_results": {"notes": ["The crystal has next to no gap, but the slab has one of 0.25 eV, and its Fermi level is taken at the middle of that. So its levels are unreliable, and aren't given as values.", "The atoms of so soft a crystal can stay where the learned potential left them, with forces under the limit, so the outer atoms' moves are unsure.", "The remaining notes are on the crystal's structure and ground state.", "The ground state's bands, in r²SCAN+rVV10, touch or overlap only slightly, and that functional can close a real gap."]}, "run_times": {"this_property": ["The learned potential PET-OMat, first guess at the structure, which DFT may not use (26 atoms): 14 s on 4 vCPUs (AMD EPYC).", "The learned potential PET-OMat, screening and relaxations of candidate slabs, 3 runs (at most 128 atoms): from 1.9 min (1 face) to 8.5 min (13 faces) on 16 vCPUs, summing to 12 min.", "r²SCAN+rVV10 relaxation in a fixed cell, 4 runs (cell with vacuum): from 74 s (26 atoms, 36 k-points, 7 steps) to 2.2 min (52 atoms, 27 k-points, 8 steps) on 16 vCPUs (AMD EPYC), summing to 6.7 min.", "r²SCAN+rVV10 single point, 7 runs: from 54 s (26 atoms, 336 k-points) to 2.2 min (52 atoms, 56 k-points, cell with vacuum) on 16 vCPUs (AMD EPYC), summing to 9.5 min.", "r²SCAN+rVV10 single point with band energies, 4 runs (cell with vacuum): from 79 s (26 atoms, 84 k-points, bands at 21 k-points) to 2.5 min (52 atoms, 56 k-points, bands at 21 k-points) on 16 vCPUs (AMD EPYC), summing to 7.7 min.", "Together these used 9.7 vCPU-hours.", "These runs were for 4 cuts of its faces together."]}}